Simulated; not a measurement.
{"formula": "SrNi4Zn8", "space_group": "I4/mmm", "property": "orbital make-up of the electronic states", "method": {"name": "r²SCAN, with Löwdin's projections of the states", "program": "our DFT code", "known_error": "In our tests on 61 crystals, our DFT code and VASP agreed within 0.05 eV on a centre and 1 point on a share nine times in ten, but another choice of orbitals often changes a share by 10 to 60% of itself, and typically moves a centre by 0.1 eV, or by 0.3 for an early metal's d and 0.7 for a metal's p."}, "notes": ["Our DFT code projects the states on free atoms' orbitals, made orthogonal by Löwdin's method, and our own script averages over energy, so counts and shares are approximate.", "A shell's centre is the mean energy of the middle 80% of its filled states, over all its element's atoms, and its marks are the means around their 10% and 90% points. Its count includes its share of the bonds, so a formally empty shell has one too.", "In our tests against measurement (in arXiv:1505.05245 and arXiv:2007.11150), r²SCAN put the d states of Zn and Cd 1.6 to 3.2 eV too high.", "Energies are from the Fermi level, and states are counted down to −12 eV, or −17 for Zn 3d. A shell may have gaps between its marks, so its centre is a mean and needn't be a level. Weight in a distant band can pull a mark far out, and the centre too.", "Densities of states are of both spins, and are converged to about 5%, except beside narrow peaks and in dips. Those at the Fermi level are averaged over about 0.1 eV, so beside a steep edge they take in its tail.", "The empty d shell of Sr is projected on for the shares, and not for the counts.", "The d shell of Sr is wide enough to take in part of the neighbours' states, so its weight at the Fermi level can be too high."], "caution": "Some of these results are doubtful; see the notes after them.", "values": {"filled_shells": {"Ni 3d": {"electrons_per_atom": 9.1, "centre_eV": -1.76, "lower_mark_eV": -3.1, "upper_mark_eV": -0.8}, "Zn 3d": {"electrons_per_atom": 10.0, "centre_eV": -7.53, "lower_mark_eV": -8.0, "upper_mark_eV": -7.0}}, "states_at_the_fermi_level_per_eV_per_atom": 0.46, "mean_states_per_eV_per_atom_in_ranges_from_the_fermi_level": {"−1.5 to 0 eV": 0.84, "−0.3 to 0 eV": 0.46, "0 to 0.3 eV": 0.45, "0 to 1.5 eV": 0.39}, "shares_at_the_fermi_level_percent": {"Ni 3d": 37, "Sr 4d": 12, "Zn 3d": 1, "the rest": 50}, "states_at_the_fermi_level_per_eV_per_atom_of_its_element": {"Sr 4d": 0.73, "Ni 3d": 0.55, "Zn 3d": 0.011}}, "structure": {"cell": {"a": 8.599, "c": 5.01}, "sites": [["Sr", "2a", 0, 0, 0], ["Ni", "8f", 0.25, 0.25, 0.25], ["Zn", "8i", 0.3437, 0, 0], ["Zn", "8j", 0.2666, 0.5, 0]], "relaxed_in": "r²SCAN", "starting_structure": "a calculated one from the Alexandria database"}, "ground_state": {"method": "r²SCAN", "program": "our DFT code", "energy_above_hull_meV_per_atom": 39, "magnetic_order": "none"}, "notes_on_the_results": {"notes": ["Within 1.5 eV of the Fermi level the density of states, per eV and atom and averaged over about 0.1 eV, is highest (2.21) at the lower end of that range. Within 1.5 eV of the Fermi level it is lowest (0.25) at the upper end of that range.", "The rest of the states lies in shells that aren't named, such as most elements' outer s, or in no orbital, as between the atoms. At the Fermi level it is so large that the named shells are a poor description. Most metals' empty p shells aren't projected on, so their neighbours' counts and shares take in part of that weight."]}, "run_times": {"this_property": ["Our DFT code, r²SCAN single point with density of states, 2 runs (13 atoms, 8×8×8 k-mesh, 15×15×15 k-mesh for the density of states): 21 to 36 s each on 16 vCPUs (AMD EPYC).", "Of these, the runs added for the analysis of the shells (methods run: r²SCAN) used 5.6 vCPU-minutes.", "Of these, the runs added for the analysis of the Fermi level (methods run: r²SCAN) used 9.6 vCPU-minutes.", "A calculation may also rest on runs that weren't added for it."]}}